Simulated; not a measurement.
{"formula": "AmTe2O5Br", "space_group": "I4/mmm", "property": "refractive index and optical absorption", "method": {"name": "r²SCAN+rVV10 by independent particles, moved to HSE06's gap, without excitons, local fields, phonons or spin–orbit coupling", "program": "dft", "known_error": "We have no test on magnets, and in our tests on 54 other crystals with direct gaps over 1.2 eV, it missed the refractive index measured below the gap by 3% on average."}, "notes": ["Spin–orbit coupling, which is left out, splits a partly filled f shell, and may change the gap and this spectrum markedly.", "The onsets share the error of HSE06's gap. We have no test on such magnets, and in our tests on four magnetic dioxides of actinides HSE06 missed the measured gap by 0.3 eV on average.", "Coordinates of k are in the reciprocal axes of the conventional cell.", "The remaining notes are on the crystal's structure and ground state.", "Nearly all the compounds of Am from which the hull is built are copies of like elements' compounds, so a missing competing phase is likelier than usual.", "A partly filled 5f shell has several states in r²SCAN, and a calculation can end in one that is up to 0.1 eV per atom above the lowest, with another gap and another ranking of the magnetic orders. In our tests against measurement, r²SCAN bound trivalent americium too weakly, by about 0.8 eV for each Am atom, and tetravalent by 0.4. So it can make americium divalent where it really isn't.", "The ground state's moments on americium are the spins alone, without the orbital moments that spin–orbit coupling brings. In trivalent americium, the usual kind, the orbital moment cancels the spin, so americium may really have no moment.", "r²SCAN puts the filled 5f levels of americium too high and the empty ones too low, so the real gap may be much wider than r²SCAN's, as it was by 1.5 to 2 eV in our tests of three dioxides.", "The ground state's two gaps alone don't show whether spin–orbit coupling has inverted the bands.", "With spin–orbit coupling a gap in r²SCAN+rVV10 is usually too narrow, unless the bands are inverted, so it needn't be nearer the real one than the gap without.", "r²SCAN+rVV10 can choose the wrong magnetic order, or give one to a crystal that really has none."], "caution": "Some of these results are doubtful; see the notes after them.", "structure": {"cell": {"a": 5.397, "c": 18.525}, "sites": [["Am", "4d", 0, 0.5, 0.25], ["Te", "4e", 0, 0, 0.1055], ["Te", "4e", 0, 0, 0.3727], ["Br", "4c", 0, 0.5, 0], ["O", "4e", 0, 0, 0.2695], ["O", "16m", 0.2329, 0.2329, 0.1574]], "relaxed_in": "r²SCAN+rVV10", "starting_structure": "a guess, made by putting other elements into another crystal's structure, with its cell estimated from like compounds, by learned potentials and a fit to DFT's volumes"}, "values": {"refractive_index_at_long_wavelengths": 2.22, "electronic_permittivity": 4.94, "refractive_index_at_589_nm": 2.28, "refractive_index_at_589_nm_by_polarisation": {"across c": 2.33, "along c": 2.17}, "birefringence_at_long_wavelengths": 0.145, "birefringence_at_589_nm": 0.157, "abbe_number": 30, "onset_of_direct_absorption_at_1_per_μm_eV": 3.15, "onset_above_band_gap_eV": 0.15, "onset_of_direct_absorption_at_10_per_μm_eV": 5.16, "direct_absorption_at_589_nm_per_μm": 0, "efficiency_of_an_ideal_solar_cell_0.5_μm_thick_by_direct_absorption_percent": 1.8}, "ground_state": {"method": "r²SCAN+rVV10", "program": "dft", "energy_above_hull_meV_per_atom": 0, "magnetic_order": "antiferromagnetic"}, "notes_on_the_results": {"notes": ["Every transition is moved up by 2.58 eV, which makes the least direct gap 3.15 eV, as in HSE06. The band gap in HSE06 is 3.01 eV, and without phonons nothing is absorbed between the two.", "The transition across r²SCAN+rVV10's least direct gap, at the zone-boundary point k = (0.5, 0, 0.5), is forbidden or nearly so: its Kane energy 2|p|²/m is under 0.01 eV. The first transition at that point whose mean Kane energy is 1 eV or more lies 2.86 eV higher.", "Some polarisation reaches 1 per μm at 3.15 eV, but from 3.51 to 4.22 eV none does, and only at 4.31 eV do they all. By axis, it is first reached at 3.15 eV across c and 4.31 eV along c. In between, the strongest absorption falls back to 0.00 per μm, at 3.88 eV.", "Up to 10 eV, the mean ε₂, smoothed by 0.1 eV, has a peak of 8.7 at 8.6 eV.", "Sunlight (AM1.5G) offers 1.8 mA/cm² above the band gap of 3.01 eV, of which a film 500 nm thick on a mirror, with no reflection at its front, absorbs 0.7 by direct transitions. With only the radiative loss of a perfect absorber with that gap, a film's efficiency would be 1.8%. That is as uncertain as the absorption near the edge.", "The shift exceeds the gap that it corrects, so the strength of the absorption near the edge is uncertain. Where that absorption is strong, the index is uncertain too, even at long wavelengths. In a magnet one shift for all transitions is crude, and those within an ion's own shell, which colour many such crystals, are missing. Local fields would lower the index and the absorption most for light polarised perpendicular to its layers. In our tests on four layered semiconductors, that index less the one within the layers was 0.2 to 0.6 too high, so a large birefringence may be half the real one, and a small one many times too small or of the wrong sign. With Am, spin–orbit coupling could lower the edge by anything from almost nothing to about 1.2 eV, and no value from this spectrum is corrected for that. If p, d or f levels of Am and Te form a band edge, spin–orbit coupling mixes them, which can brighten a weak or forbidden transition, though not one that parity forbids, and can shrink the spread between polarisations. r²SCAN+rVV10 misplaces the f levels of Am, so the transitions from or to them are unreliable.", "A weaker band lies below the main absorption, and the onset at 1 per μm may be either's."]}, "run_times": {"this_property": ["HSE06 single point with band energies, 2 runs (18 atoms, 32 k-points, bands at 3 k-points, spin-polarised): 97 s to 1.8 min each on 16 vCPUs (AMD EPYC).", "PBEsol+U single point, 2 runs (18 atoms, 9 k-points, spin-polarised): 16 to 17 s each on 4 vCPUs (Intel Xeon).", "PBEsol+U search for the lowest filling of the orbitals (18 atoms, 9 k-points, spin-polarised, light settings): 34 s on 4 vCPUs (Intel Xeon).", "r²SCAN+rVV10 single point with independent-particle optics, 2 runs (18 atoms, 147 k-points, spin-polarised): 59 s (1 k-point for the optics, 48 empty bands) and 7.1 min (81 empty bands, k·p interpolation between the k-points) on 16 vCPUs (Intel Xeon).", "Together these used 3.1 vCPU-hours."]}}